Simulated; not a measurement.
{"formula": "YGaCl4", "space_group": "C2/c", "property": "Bader charges", "method": {"name": "r²SCAN+rVV10, with Bader's analysis of the density", "program": "our DFT code", "known_error": "In our tests on over 100 crystals, our DFT code's and VASP's mean charges of an element differed by 0.01 e in the median, and by about 0.3 e at most, in perchlorates, where our DFT code's match a calculation with all the electrons."}, "notes": ["A Bader charge is not an oxidation state: in a salt it's usually smaller, and in an alloy it also counts how the atoms share the space.", "Our own script averages the atoms' charges, and gives any maximum of the density on a bond between two like atoms of a non-metal or metalloid to those atoms.", "The remaining notes are on the crystal's structure and ground state.", "The gap of a halide in r²SCAN+rVV10 is typically 25 to 35% too narrow, by our tests."], "structure": {"cell": {"a": 15.795, "b": 6.425, "c": 7.034, "beta": 106.92}, "sites": [["Y", "4c", 0.25, 0.25, 0], ["Ga", "4e", 0, 0.2278, 0.25], ["Cl", "8f", 0.0944, 0.0924, 0.9613], ["Cl", "8f", 0.1893, 0.4144, 0.6394]], "relaxed_in": "r²SCAN+rVV10", "starting_structure": "a calculated one from the Alexandria database"}, "values": {"mean_charges_e": {"Y": 2.19, "Ga": 0.77, "Cl": -0.74}, "mean_basin_volumes_Å3": {"Y": 13.9, "Ga": 28.6, "Cl": 31.7}}, "ground_state": {"method": "r²SCAN+rVV10", "program": "our DFT code", "energy_above_hull_meV_per_atom": 80, "magnetic_order": "none"}, "run_times": {"this_property": ["Our DFT code, r²SCAN+rVV10 single point with Bader charges (12 atoms, 120 k-points): 14 s on 16 vCPUs (Intel Xeon)."]}}